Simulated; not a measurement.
{"formula": "Ce2Al3Ge4", "space_group": "Cmce", "property": "Bader charges", "method": {"name": "r²SCAN, with Bader's analysis of the density", "program": "our DFT code", "known_error": "In our tests on over 100 crystals, our DFT code's and VASP's mean charges of an element differed by 0.01 e in the median, and by about 0.3 e at most, in perchlorates, where our DFT code's match a calculation with all the electrons."}, "notes": ["Sites are numbered by element in the order of the structure's list, and are given only where an element's atoms differ by 0.05 e or more.", "A Bader charge is not an oxidation state: in a salt it's usually smaller, and in an alloy it also counts how the atoms share the space.", "Our own script averages the atoms' charges, and gives any maximum of the density on a bond between two like atoms of a non-metal or metalloid to those atoms.", "Electrons between the atoms, as in an electride, count as an atom's unless the density has a maximum there.", "The remaining notes are on the crystal's structure and ground state.", "r²SCAN leaves the 4f electron of trivalent Ce at the Fermi level, which can make an insulator a metal. A partly filled 4f shell has several states in r²SCAN, and a calculation can end in one that is up to 0.1 eV per atom above the lowest.", "r²SCAN can give a metal moments that are too large, or that the real one lacks, and can choose the wrong order."], "caution": "The crystal's structure or ground state is in some doubt; see the notes after the results.", "values": {"mean_charges_e": {"Ce": 1.38, "Al": 1.39, "Ge": -1.73}, "charges_of_unlike_sites_e": {"Al1": 1.53, "Al2": 1.32, "Ge1": -1.65, "Ge2": -1.81}, "mean_basin_volumes_Å3": {"Ce": 21.1, "Al": 10.2, "Ge": 27.2}}, "structure": {"cell": {"a": 6.1, "b": 15.033, "c": 7.931}, "sites": [["Ce", "8f", 0, 0.1128, 0.4181], ["Al", "4a", 0, 0, 0], ["Al", "8e", 0.25, 0.284, 0.25], ["Ge", "8e", 0.25, 0.4514, 0.25], ["Ge", "8f", 0, 0.187, 0.0528]], "relaxed_in": "r²SCAN", "starting_structure": "a calculated one from the Materials Project"}, "ground_state": {"method": "r²SCAN", "program": "our DFT code", "energy_above_hull_meV_per_atom": 24, "magnetic_order": "ferromagnetic", "kind_of_order_is_decided_in_this_method": false}, "notes_on_the_results": {"notes": ["The remaining notes are on the crystal's structure and ground state.", "The magnetic order is undecided, since the lowest states are too close to rank with confidence."]}, "run_times": {"this_property": ["Our DFT code, r²SCAN single point with Bader charges (18 atoms, 300 k-points, spin-polarised): 3.5 min on 16 vCPUs (AMD EPYC)."]}}